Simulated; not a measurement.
{"formula": "PrPd2O4", "space_group": "I4_1/a", "property": "magnetic moments under pressure", "method": {"name": "r²SCAN, from cells of slightly less and more volume with the shape and atoms relaxed, at 0 K", "program": "our DFT code", "known_error": "In our tests of r²SCAN on three strongly magnetic metals, the net moment's fall with pressure was within 12% of the measured one in two of them, but three times too small in YFe₂, and in 29 crystals whose d ln m/d ln V was 1 or more, another meta-GGA found no magnetic order in half, and typically differed by a factor of two in the rest; none of those tests used our PAW files with 4f in the core."}, "notes": ["The remaining notes are on the crystal's structure and ground state.", "Pr is calculated as trivalent, with its 4f electrons held in the core, so their moment and levels are left out. Its PAW file is pslibrary's, regenerated with an added f projector that was set by agreement with VASP.", "Without a U, r²SCAN can turn an insulating oxide or halide with moments into a metal.", "r²SCAN can give a metal moments that are too large, or that the real one lacks, and can choose the wrong order."], "caution": "Some of these results are doubtful; see the notes after them.", "structure": {"origin_choice": 2, "cell": {"a": 5.904, "c": 10.231}, "sites": [["Pr", "4a", 0, 0.25, 0.125], ["Pd", "8d", 0, 0, 0.5], ["O", "16f", 0.1487, 0.0466, 0.3248]], "relaxed_in": "r²SCAN", "starting_structure": "a calculated one from the Materials Project"}, "values": {"log_moment_slope_with_log_volume": null, "hydrostatic_bulk_modulus_GPa": 158}, "ground_state": {"method": "r²SCAN", "program": "our DFT code", "energy_above_hull_meV_per_atom": 0, "magnetic_order_without_4f_moments": "ferromagnetic", "kind_of_order_is_decided_in_this_method": false}, "notes_on_the_results": {"notes": ["With 2% less and more volume (steps of 0.02 in ln V), and the shape and atoms relaxed, in the same magnetic order, the pressure changes by +3.28 and −3.03 GPa, which is a bulk modulus of 158 GPa. Each 1% of volume changes a by 0.43% and c by 0.14%.", "The moments are too weak for a slope, at 0.047 μB per atom. From the squeezed cell to the stretched one, the integral of the spin density's size is 0.037, 0.047 and 0.055 μB per atom.", "Its elastic constants didn't settle whether the structure is mechanically stable, and these results are for it with its symmetry kept.", "The remaining notes are on the crystal's structure and ground state.", "The magnetic order is undecided, since the runs disagree on how the lowest states rank."]}, "run_times": {"this_property": ["Our DFT code, r²SCAN relaxation in a fixed cell, 5 runs (14 atoms, 576 k-points, spin-polarised): from 20 s (1 step) to 46 s (4 steps) on 16 vCPUs (AMD EPYC), summing to 2.6 min."]}}